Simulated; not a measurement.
{"formula": "YbCmO4", "space_group": "R-3m", "property": "magnetic ground state among collinear orders", "method": {"name": "r²SCAN", "program": "dft", "known_error": "On compounds of Ce, Yb and the actinides in our tests, it told rightly whether a magnet has a net moment or is an antiferromagnet in 29 of 41, and gave moments to 30 of 43 that have no magnetic order."}, "notes": ["The moments are spins alone, and a site's is that within a sphere whose radius is about 0.4 of its atom's shortest bond.", "A label such as O1 counts that element's sites, in the structure's order.", "The values with spin–orbit coupling rest on a further run, with no atom moved and the spins started along c. All the others leave it out.", "The polarisation is averaged over about 0.1 eV.", "Nearly all the compounds of Cm from which the hull is built are copies of like elements' compounds, so a missing competing phase is likelier than usual.", "r²SCAN binds trivalent Yb too weakly, by about 0.6 eV for each Yb atom beyond its usual error, and divalent YbCl₂ by 0.4, in our tests against measurement. It also puts Yb's filled 4f levels too high, which narrows the gap of a compound of divalent Yb or closes it.", "r²SCAN can give a metal moments that are too large, or that the real one lacks, and can choose the wrong order."], "caution": "Some of these results are doubtful; see the notes after them.", "values": {"magnetic_order": "ferrimagnetic", "kind_of_order_is_decided_in_this_method": true, "net_moment_μB_per_formula_unit": 4.0, "magnetisation_T": 0.62, "site_moments_μB": {"Yb": -0.96, "Cm": 5.51, "O1": -0.25, "O2": -0.29}, "spin_polarisation_at_fermi_level_percent": 100, "whole_band_gap_of_the_insulating_spin_eV": 3.4, "with_spin_orbit": {"sizes_of_spin_moments_μB": {"Yb": 0.9, "Cm": 5.24, "O": 0.24}, "net_spin_moment_μB_per_formula_unit": 3.93}, "without_it_on_the_same_k_points": {"sizes_of_spin_moments_μB": {"Yb": 0.96, "Cm": 5.51, "O": 0.27}, "net_spin_moment_μB_per_formula_unit": 4.0}, "list_of_orders": [{"order": "the ground state's order (spins opposed in none of the Cm–Cm pairs at 3.80 Å, none at 6.38 Å and all of the Cm–Yb pairs at 3.71 Å)", "energy_meV_per_magnetic_atom": 0}, {"order": "spins opposed in none of the Cm–Cm pairs at 3.80 Å, all at 6.38 Å and half of the Cm–Yb pairs at 3.71 Å", "energy_meV_per_magnetic_atom": 34}, {"order": "spins opposed in 2/3 of the Cm–Cm pairs at 3.80 Å, 1/3 at 6.38 Å and half of the Cm–Yb pairs at 3.71 Å", "energy_meV_per_magnetic_atom": 60}]}, "structure": {"cell": {"a": 3.805, "c": 17.958}, "sites": [["Yb", "3a", 0, 0, 0], ["Cm", "3b", 0, 0, 0.5], ["O", "6c", 0, 0, 0.1269], ["O", "6c", 0, 0, 0.3767]], "relaxed_in": "r²SCAN", "starting_structure": "a guess, made by putting other elements into another crystal's structure, with its cell estimated from like compounds, by learned potentials and a fit to DFT's volumes"}, "ground_state": {"method": "r²SCAN", "program": "dft", "energy_above_hull_meV_per_atom": 64}, "notes_on_the_results": {"notes": ["By their coarse meshes of k-points, the list's energies can be several meV off.", "Two compounds that might be among its lowest competing phases, YbCmO₃ (structure by analogy, space group C2, with 40 atoms in its primitive cell) and Yb₆Cm₃O₁₇ (structure by analogy, space group C2, with 26 atoms in its primitive cell), went uncalculated, so the energy above the hull may be too low.", "Spins are opposed in all of the Cm–Yb pairs at 3.71 Å and in none of the Cm–Cm pairs at 3.80 Å.", "This is the lowest state found from 11 collinear starts. The list's distances and energies, per Yb or Cm atom, are from rougher runs with fewer k-points, on the structure relaxed from parallel spins. Some spins of a parallel start turned over by themselves, so there is no relaxed parallel state to compare with. The list leaves out further states, from +62 up.", "It is a half-metal, with its gap in the minority spin.", "With an open 4f shell on Yb, the crystal may really have a gap: in our tests r²SCAN left none in NaYbS₂, to which HSE06 gave 2.2 eV."]}}